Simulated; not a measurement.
{"formula": "Ba2Si3O8", "space_group": "P2_1", "property": "point defect", "of": {"defect": "Co on Si's site", "site": ["Si", "2a", 0.4715, 0.5256, 0.812]}, "method": {"name": "r²SCAN supercell at one k-point, searched from several starting structures in PBEsol, corrected for its size, and set against HSE06's band edges", "program": "VASP 6.6.1, with our DFT code for the band edges and the permittivity, and pydefect 0.10.1 for the correction", "known_error": "Twenty-nine levels of Ti to Cu, nearly all in tetrahedral semiconductors, were 0.2 eV from measured ones on average, but both in gaps of over 3.5 eV were 0.8 too high; formation energies were 0.5 eV off for Schottky and Frenkel pairs, nearly all in halides, and a like calculation of neutral oxygen vacancies was 0.8 eV off."}, "notes": ["Only the nearest neighbours are listed, so longer bonds may be left out. An element's sites are numbered in the order in which the structure lists them.", "The remaining notes are on the crystal's structure and ground state.", "The gap in r²SCAN is typically 20 to 30% too narrow, by our tests."], "caution": "Some of these results are doubtful; see the notes after them.", "structure": {"cell": {"a": 12.47, "b": 4.693, "c": 13.992, "beta": 93.49}, "sites": [["Ba", "2a", 0.0819, 0, 0.1107], ["Ba", "2a", 0.083, 0.9547, 0.6112], ["Ba", "2a", 0.356, 0.4678, 0.5308], ["Ba", "2a", 0.3568, 0.4554, 0.0329], ["Si", "2a", 0.1498, 0.0221, 0.3886], ["Si", "2a", 0.1506, 0.9311, 0.8884], ["Si", "2a", 0.2236, 0.4323, 0.7752], ["Si", "2a", 0.224, 0.5289, 0.2758], ["Si", "2a", 0.4715, 0.5256, 0.812], ["Si", "2a", 0.475, 0.5268, 0.3123], ["O", "2a", 0.0293, 0.9531, 0.4153], ["O", "2a", 0.0309, 0.0097, 0.9152], ["O", "2a", 0.1409, 0.6031, 0.8424], ["O", "2a", 0.1469, 0.356, 0.3475], ["O", "2a", 0.184, 0.8576, 0.2898], ["O", "2a", 0.1898, 0.1003, 0.7923], ["O", "2a", 0.213, 0.4494, 0.1659], ["O", "2a", 0.2135, 0.499, 0.6644], ["O", "2a", 0.2352, 0.9539, 0.9787], ["O", "2a", 0.2347, 0.9815, 0.4778], ["O", "2a", 0.3428, 0.49, 0.8272], ["O", "2a", 0.3457, 0.4971, 0.3253], ["O", "2a", 0.4649, 0.9468, 0.5886], ["O", "2a", 0.4657, 0.9443, 0.0901], ["O", "2a", 0.4962, 0.8587, 0.7855], ["O", "2a", 0.4986, 0.3592, 0.7136]], "relaxed_in": "r²SCAN", "starting_structure": "a calculated one from the Materials Project"}, "values": {"stable_charges": null, "transition_levels": null, "formation_energy_with_fermi_level_at_valence_band_top_eV": null, "formation_energy_with_fermi_level_in_mid_gap_eV": null}, "ground_state": {"method": "r²SCAN", "program": "our DFT code", "energy_above_hull_meV_per_atom": 0, "magnetic_order": "none"}, "notes_on_the_results": {"notes": ["Charges from +1 to −3 were calculated, in a supercell of 104 atoms whose images lie 9.4 Å apart. There, at one mean-value k-point, away from Γ, VASP relaxed 137 defect structures with PBEsol, and then, with r²SCAN, the best at each charge that the defect held. A relaxation stops, often at its first step in the second functional, once it is predicted to gain under 4 meV more in the first or 8 meV in the second, and that gain is counted. One that runs out of steps may have up to 50 meV left. The size correction (after Kumagai and Oba) uses a static permittivity of 6.8 to 10.0 by axis. Each of three sites of Si had its own search through the charges. The numbers here are for the site Si5, on which the defect costs least in PBEsol at a charge of −1. Of the six sites that Si has, only three were calculated.", "The band edges are HSE06's, by our DFT code, 6.3 eV apart. Aligned by the mean electrostatic potential, HSE06's valence-band top lies 0.80 eV below r²SCAN's, and its conduction-band bottom 0.31 eV above r²SCAN's, whose gap is 5.17 eV with the supercell's settings. Unless it is said below, a deep level stays put while those edges move, so its depth changes by that edge's shift.", "The defect's levels aren't settled, since at a charge of +1 a run didn't finish or didn't settle.", "The study goes on without counting those runs of the defect, so none of the numbers below is settled. That leaves no calculated state at a charge of +1, though one there may be stable. It may lie far lower, so any formation energy below may be far too high, and any charge beyond those that were calculated is a guess. As the Fermi level rises through the gap, the defect's charge goes from 0 to −1, then −2. (0/−1) lies 2.24 eV above the valence-band top and 4.04 eV below the conduction-band bottom. (−1/−2) lies 4.28 eV above the valence-band top and 2.00 eV below the conduction-band bottom.", "At a charge of −1, with four unpaired electrons and 78% of the atoms' spin on one Co, it has 4 O at 1.74 to 1.91 Å, where Si had 4 O at 1.58 to 1.64 Å. At a charge of −2, with three unpaired electrons and 90% of the atoms' spin on one Co, it has 4 O at 1.88 to 1.96 Å, where Si had 4 O at 1.58 to 1.64 Å. At a charge of 0, with five unpaired electrons and 67% of the atoms' spin on one Co, it has 4 O at 1.72 to 1.81 Å, where Si had 4 O at 1.58 to 1.64 Å.", "Formation energy, not settled: 0.86 eV with the Fermi level in mid-gap (1.76 eV at the valence-band top and −4.29 eV at the conduction-band bottom), under the conditions of growth that favour the defect most, with chemical potentials, counted from the elements at 0 K, of −1.72 eV for Co and −6.99 eV for Si, in equilibrium with O₂ gas at 1000 K and 1 bar, solid BaSiO₃ from the Materials Project and solid Co₃O₄ from the Materials Project. Where the energy is below zero, the defect would form until it had moved the Fermi level.", "At a charge of 0 the defect can capture an electron from the conduction-band bottom, which frees 4.04 eV. Its luminescence isn't settled, since its levels aren't, so these numbers are only for information. The atoms then move, by 2.9 amu^½ Å in mass-weighted distance, and give 1.13 eV to phonons, so the emission peaks at 2.91 eV. Of that relaxation, 0.40 eV is the correction for the cell's size, mostly for the ions' polarisation beyond it. The motion and its forces are only those within the cell. By the forces that set off that motion, the phonons' mean energy is 80 meV, and so the Huang–Rhys factor is 14. That makes the band 0.71 eV wide at half its height in the cold, and 0.74 eV at 300 K. The two states' parabolas cross 1.9 eV up, which is the classical barrier to capture without light. Any error in HSE06's gap passes into these energies.", "At a charge of +1 and −3 at least one starting structure didn't settle, or rearranged the whole cell, and is left out. Where Co has a partly filled d or f shell, its levels are less sure, since r²SCAN misplaces such a shell.", "The levels on the other sites are only for information, and are from r²SCAN's energies, counted from HSE06's valence-band top. On Si3 it costs 0.14 eV more in mid-gap, and has (+1/0) at 0.74 eV; (0/−1) at 2.32 eV; (−1/−2) at 4.26 eV. On Si1 it costs 0.31 eV more in mid-gap, and has (+1/0) at 1.08 eV; (0/−1) at 2.71 eV; (−1/−2) at 4.74 eV, though that isn't settled. On Si1 the levels aren't settled, since at a charge of +3 a run didn't finish or didn't settle. So a lower state on another site may have been missed."]}, "run_times": {"this_property": ["Our DFT code, r²SCAN single point (52 atoms, 12 k-points): 16 s on 16 vCPUs (AMD EPYC).", "Our DFT code, HSE06 single point with band energies (52 atoms, 6 k-points, bands at 6 k-points): 6.8 min on 32 vCPUs (AMD EPYC).", "Our DFT code, r²SCAN single point with band energies (52 atoms, 30 k-points, bands at 4 k-points): 24 s on 16 vCPUs (AMD EPYC).", "Our DFT code, r²SCAN DFPT Γ-point phonons, permittivity and Born charges with their ground state (52 atoms, 12 k-points, further k-points of its own for the field's response): 7.2 min on 16 vCPUs (AMD EPYC).", "pydefect, finite-size charge corrections, 121 runs: 2 to 5 s each on 4 vCPUs, summing to 6.0 min.", "Its runs, timed or not, include those on the perfect crystal, and any on an element, but not those behind its hull of competing phases."]}}